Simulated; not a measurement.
{"material": "amorphous SiO₂/largely crystalline HfO₂ with an oxide layer of 50% Li and 50% Nb", "family": "dipole layers between amorphous silica and largely crystalline hafnia", "design": {"dopant": "Li", "codopant": "Nb", "share": 50}, "added_cations_1e14_per_cm2": {"Li": 3.63, "Nb": 3.63}, "method": "Learned potentials made this structure. NEP89 quenched the two films, and PET-MAD relaxed them, and then, with every mass set to 25 u, melted the middle of the stack at 5000 K, held it at 3200 K for 4.5 ps, cooled it to 1400 K in 9 ps and then to 100 K, and relaxed it. r²SCAN at 500 eV (PAW, Γ point, dipole correction) then relaxed it for up to 12 steps, towards 0.12 eV/Å. Atoms tagged 0 stayed where the potentials put them, and those tagged 2 moved as one body. The undoped stacks' and crystalline oxides' values were calculated beforehand in the DFT code, with the same PAW files. A threshold shift is the vacuum step of a blank, which is the same stack with a layer of HfO₂, less this stack's.", "check_against_measurements": "This method missed its check: for six elements, differences between mean shifts were 0.32 V off, where 0.25 was allowed and predicting no change gives 0.44. That supports a large change's direction, and not its size. The other quantities are unchecked. No measured shift was compared for Li. No measured shift was compared for Nb.", "limits": "There is no silicon channel, gate metal or fixed charge, and the layer was put at the interface by hand. The potentials have no explicit long-range electrostatics. PET-MAD's energies favour large dipoles more than r²SCAN's do, so it probably exaggerates differences between layers. The slab's free faces can set its gap. The melt's height is fixed by an assumed volume for each oxide, which the added thickness mostly repeats.", "note": "This is one small glass. Its step scatters from glass to glass by 0.6 to 1.2 V, depending on the layer, so only the mean of many is a prediction. A state's shares are as the DFT code divides it among the atoms, and another division would give other shares.", "zero_of_the_shifts": "The blank only adds HfO₂ to HfO₂, which should shift nothing, yet its vacuum step lies 0.26 ± 0.05 V from that of the stack with no layer, for an unknown cause. So the zero of these shifts is unsure by about that much, and those from the blank were mostly more negative than the measured ones.", "threshold_shift_of_all_cells_V": {"mean": -0.575, "standard_error": 0.079, "cells": 125, "mean_from_the_stack_with_no_layer": -0.315}, "r2SCAN": {"vacuum_step_hafnia_less_silica_eV": -0.296, "slab_gap_eV": 3.303, "highest_filled_state_shares": {"O": 0.94, "Si": 0.01, "Hf": 0.04, "Nb": 0.0, "Li": 0.0}, "lowest_empty_state_shares": {"O": 0.31, "Si": 0.02, "Hf": 0.01, "Nb": 0.65, "Li": 0.01}, "threshold_shift_V": -0.252, "largest_force_left_eV_per_angstrom": 0.083, "dopants": {"Li": {"effective_coordination_number": 3.41, "oxygen_bond_angstrom": 1.99, "share_of_its_oxygens_on_Si": 0.43, "share_of_its_oxygens_on_Hf": 0.43}, "Nb": {"effective_coordination_number": 3.95, "oxygen_bond_angstrom": 1.886, "share_of_its_oxygens_on_Si": 0.37, "share_of_its_oxygens_on_Hf": 0.47}}, "Si_O_Si_bridges": 42, "oxygens_on_one_Si": 12, "O_O_bonds": 0}, "structure_from_the_learned_potentials": {"cell_angstrom": [10.5, 10.5, 29.0], "elements": "O O Si Si O O O O O Si O O O Si Si Si O O Si O Si O O Si O Si O Si O O O O O O O Si Si O Si O Si Si Si O O O Si Si O Si O O O O Si O O Si O O O O O O Si O O O O O Si O Hf O O O O Hf Hf Hf O O O O O Hf O Hf O Hf O O O O Hf Hf O O Hf O O O Hf Hf Hf O O O O Hf O O Hf O O Hf Hf O O O O O O O O Hf O Hf O O O O Hf O O O Hf Hf O Hf O O Hf O O O O Nb O Li O Nb Nb O Li O O Nb O Li Li O O O", "tags": "01011100010100111110101100111011011000000010000101000001101110110101001122121222111121212111222212121112122211222112112212211112111212212221121211111111111111111111", "positions_angstrom": [[4.548, 9.423, 6.537], [9.869, 3.599, 9.519], [1.286, 8.733, 9.146], [0.597, 2.626, 9.975], [3.326, 1.066, 10.887], [2.082, 1.408, 13.438], [8.358, 1.677, 8.707], [8.595, 7.397, 8.0], [8.01, 4.345, 7.812], [4.359, 6.443, 10.552], [7.079, 8.586, 6.047], [6.935, 1.653, 14.512], [4.397, 6.359, 8.924], [4.321, 5.8, 7.427], [4.742, 8.858, 12.438], [3.195, 0.759, 12.489], [9.201, 8.889, 10.354], [8.781, 5.937, 13.323], [9.656, 6.233, 12.005], [0.946, 1.65, 8.689], [9.352, 7.444, 9.453], [2.76, 8.645, 8.458], [5.88, 1.278, 9.942], [5.381, 4.171, 11.917], [8.089, 6.135, 5.821], [7.242, 4.876, 6.468], [3.34, 9.679, 12.632], [4.35, 1.974, 10.023], [6.668, 3.196, 12.156], [6.336, 0.711, 5.565], [4.789, 8.056, 13.826], [2.895, 5.911, 11.047], [6.229, 2.314, 7.604], [4.624, 7.961, 11.083], [2.088, 4.222, 12.98], [0.662, 1.818, 7.078], [0.393, 9.435, 6.471], [3.767, 2.085, 8.539], [6.037, 2.273, 6.007], [2.039, 2.406, 6.502], [8.977, 3.139, 8.276], [6.831, 1.205, 8.605], [9.754, 1.169, 12.475], [0.237, 0.528, 6.172], [6.647, 10.227, 7.984], [4.456, 2.57, 5.866], [3.451, 2.866, 7.121], [10.452, 9.012, 11.491], [1.895, 8.942, 6.029], [1.834, 4.76, 11.514], [9.952, 2.892, 6.993], [6.951, 3.549, 5.495], [3.434, 4.455, 7.404], [9.718, 8.455, 5.878], [8.378, 7.651, 6.413], [4.529, 3.386, 10.746], [1.835, 3.577, 10.369], [3.227, 8.516, 6.884], [10.239, 10.129, 12.584], [0.283, 5.195, 11.6], [0.092, 1.82, 11.27], [3.613, 6.975, 6.557], [6.771, 5.381, 14.917], [5.605, 5.606, 11.192], [6.135, 9.835, 6.486], [8.796, 6.42, 10.592], [0.512, 7.299, 9.322], [10.443, 7.636, 12.313], [0.296, 9.447, 8.084], [5.799, 5.492, 6.861], [8.337, 5.696, 14.898], [1.28, 9.375, 10.618], [1.725, 0.018, 21.975], [5.56, 8.772, 21.496], [1.439, 3.105, 15.472], [0.356, 0.022, 23.448], [1.617, 6.943, 19.827], [9.562, 1.768, 23.075], [1.724, 7.018, 21.974], [9.562, 8.766, 23.078], [4.246, 8.785, 17.671], [6.7, 5.727, 17.592], [4.199, 10.364, 19.628], [9.646, 6.699, 19.038], [5.605, 7.021, 23.454], [8.091, 7.274, 17.882], [8.417, 0.018, 23.504], [5.658, 5.408, 19.36], [2.837, 1.768, 21.692], [0.505, 5.191, 19.318], [6.258, 3.517, 19.791], [4.227, 5.104, 18.013], [0.357, 7.021, 23.449], [8.416, 3.518, 23.502], [4.309, 8.766, 23.079], [6.973, 7.018, 21.98], [0.806, 6.008, 15.183], [0.309, 5.274, 21.491], [2.918, 10.492, 17.98], [8.085, 1.768, 21.692], [1.179, 1.121, 17.366], [9.358, 9.066, 18.12], [5.203, 5.217, 16.134], [1.724, 3.518, 21.974], [5.49, 8.812, 19.393], [8.416, 7.017, 23.505], [5.605, 0.02, 23.453], [8.086, 5.269, 21.691], [9.15, 1.239, 19.163], [5.392, 1.659, 19.338], [8.087, 8.767, 21.692], [5.605, 3.52, 23.454], [4.309, 5.267, 23.08], [4.343, 3.485, 15.737], [3.425, 10.42, 15.914], [4.31, 1.767, 23.081], [7.981, 0.224, 17.96], [6.908, 7.057, 19.819], [0.31, 8.772, 21.492], [5.559, 5.273, 21.497], [4.338, 7.084, 19.581], [0.356, 3.519, 23.447], [3.164, 3.519, 23.502], [4.491, 1.589, 13.152], [10.29, 3.762, 18.028], [0.44, 1.891, 19.149], [4.06, 6.879, 16.104], [6.974, 0.017, 21.981], [6.772, 0.042, 19.841], [3.815, 1.794, 18.128], [9.14, 1.055, 16.386], [3.165, 0.018, 23.503], [3.087, 6.949, 18.01], [0.309, 1.773, 21.49], [2.838, 8.768, 21.688], [1.367, 0.012, 19.7], [9.561, 5.268, 23.076], [6.973, 3.518, 21.98], [5.558, 1.773, 21.496], [3.183, 3.105, 14.129], [1.556, 5.568, 17.619], [3.164, 7.018, 23.502], [0.386, 8.606, 19.287], [2.837, 5.268, 21.69], [5.98, 9.938, 12.284], [8.719, 6.934, 15.929], [8.198, 0.952, 11.997], [6.499, 1.408, 12.862], [0.479, 9.762, 15.263], [0.058, 7.827, 15.268], [4.604, 4.323, 13.29], [0.505, 4.572, 16.165], [0.302, 0.966, 15.561], [1.488, 3.494, 19.92], [4.963, 1.832, 16.495], [6.111, 9.638, 15.621], [6.459, 1.477, 17.659], [4.55, 8.918, 15.597], [6.891, 8.867, 17.911], [7.564, 9.749, 11.213], [8.407, 2.544, 15.258], [1.741, 8.592, 17.843], [9.865, 1.803, 13.945], [9.156, 4.373, 15.479]]}, "structure_after_r2SCAN": {"cell_angstrom": [10.5, 10.5, 29.0], "elements": "O O Si Si O O O O O Si O O O Si Si Si O O Si O Si O O Si O Si O Si O O O O O O O Si Si O Si O Si Si Si O O O Si Si O Si O O O O Si O O Si O O O O O O Si O O O O O Si O Hf O O O O Hf Hf Hf O O O O O Hf O Hf O Hf O O O O Hf Hf O O Hf O O O Hf Hf Hf O O O O Hf O O Hf O O Hf Hf O O O O O O O O Hf O Hf O O O O Hf O O O Hf Hf O Hf O O Hf O O O O Nb O Li O Nb Nb O Li O O Nb O Li Li O O O", "tags": "01011100010100111110101100111011011000000010000101000001101110110101001122121222111121212111222212121112122211222112112212211112111212212221121211111111111111111111", "positions_angstrom": [[4.548, 9.423, 6.537], [9.872, 3.575, 9.533], [1.286, 8.733, 9.146], [0.668, 2.664, 9.939], [3.313, 1.101, 10.888], [2.312, 1.155, 13.588], [8.358, 1.677, 8.707], [8.595, 7.397, 8.0], [8.01, 4.345, 7.812], [4.519, 6.432, 10.532], [7.079, 8.586, 6.047], [7.146, 1.534, 14.438], [4.397, 6.359, 8.924], [4.321, 5.8, 7.427], [4.976, 8.814, 12.292], [3.341, 0.654, 12.458], [9.216, 8.818, 10.362], [9.096, 5.662, 13.228], [9.864, 6.123, 11.922], [0.946, 1.65, 8.689], [9.367, 7.394, 9.447], [2.76, 8.645, 8.458], [5.882, 1.299, 9.942], [5.5, 4.188, 11.921], [8.089, 6.135, 5.821], [7.242, 4.876, 6.468], [3.558, 9.586, 12.478], [4.354, 2.005, 10.032], [6.766, 3.192, 12.133], [6.336, 0.711, 5.565], [5.061, 7.896, 13.592], [3.096, 5.894, 11.109], [6.229, 2.314, 7.604], [4.859, 7.969, 10.912], [2.36, 3.822, 12.71], [0.662, 1.818, 7.078], [0.393, 9.435, 6.471], [3.767, 2.085, 8.539], [6.037, 2.273, 6.007], [2.039, 2.406, 6.502], [8.977, 3.139, 8.276], [6.831, 1.205, 8.605], [9.923, 1.176, 12.431], [0.237, 0.528, 6.172], [6.647, 10.227, 7.984], [4.456, 2.57, 5.866], [3.451, 2.866, 7.121], [10.487, 8.954, 11.481], [1.895, 8.942, 6.029], [2.074, 4.661, 11.404], [9.952, 2.892, 6.993], [6.951, 3.549, 5.495], [3.434, 4.455, 7.404], [9.718, 8.455, 5.878], [8.378, 7.651, 6.413], [4.582, 3.405, 10.777], [1.942, 3.633, 10.122], [3.227, 8.516, 6.884], [10.253, 10.089, 12.538], [0.563, 5.183, 11.532], [0.32, 1.84, 11.272], [3.613, 6.975, 6.557], [7.188, 5.092, 14.754], [5.77, 5.583, 11.134], [6.135, 9.835, 6.486], [8.926, 6.3, 10.561], [0.512, 7.299, 9.322], [10.524, 7.579, 12.289], [0.296, 9.447, 8.084], [5.799, 5.492, 6.861], [8.746, 5.415, 14.804], [1.301, 9.364, 10.614], [2.392, -0.302, 21.764], [6.227, 8.452, 21.285], [1.853, 2.928, 15.4], [1.024, -0.298, 23.237], [2.265, 6.638, 19.618], [10.229, 1.448, 22.864], [2.392, 6.698, 21.763], [10.229, 8.446, 22.867], [4.83, 8.459, 17.499], [7.226, 5.437, 17.39], [4.828, 10.056, 19.432], [10.276, 6.409, 18.859], [6.272, 6.701, 23.243], [8.662, 6.967, 17.756], [9.084, -0.302, 23.293], [6.248, 5.084, 19.15], [3.504, 1.448, 21.481], [1.115, 4.88, 19.136], [6.89, 3.201, 19.559], [4.751, 4.791, 17.864], [1.025, 6.701, 23.238], [9.084, 3.199, 23.291], [4.977, 8.447, 22.868], [7.641, 6.698, 21.769], [1.23, 5.765, 14.961], [0.977, 4.954, 21.28], [3.542, 10.199, 17.79], [8.752, 1.448, 21.481], [1.773, 0.809, 17.109], [9.945, 8.746, 17.958], [5.659, 4.887, 15.962], [2.392, 3.198, 21.764], [6.102, 8.505, 19.201], [9.084, 6.697, 23.294], [6.273, -0.3, 23.242], [8.753, 4.949, 21.48], [9.795, 0.946, 18.957], [6.014, 1.352, 19.124], [8.755, 8.448, 21.481], [6.273, 3.2, 23.243], [4.976, 4.948, 22.869], [4.799, 3.145, 15.589], [4.205, 10.189, 15.758], [4.977, 1.447, 22.87], [8.603, -0.097, 17.792], [7.543, 6.727, 19.615], [0.978, 8.452, 21.281], [6.226, 4.953, 21.286], [4.967, 6.779, 19.406], [1.024, 3.2, 23.236], [3.832, 3.199, 23.291], [4.653, 1.53, 13.022], [10.814, 3.503, 17.895], [1.081, 1.582, 18.938], [4.581, 6.569, 15.912], [7.642, -0.303, 21.77], [7.414, -0.272, 19.642], [4.389, 1.51, 17.979], [9.676, 0.709, 16.195], [3.832, -0.302, 23.292], [3.666, 6.657, 17.863], [0.977, 1.453, 21.279], [3.506, 8.448, 21.477], [2.007, -0.288, 19.476], [10.228, 4.948, 22.866], [7.64, 3.199, 21.769], [6.226, 1.454, 21.285], [3.473, 2.979, 14.098], [2.086, 5.32, 17.399], [3.831, 6.698, 23.291], [1.0, 8.292, 19.082], [3.504, 4.948, 21.479], [6.183, 9.934, 12.194], [9.2, 6.654, 15.784], [8.374, 1.045, 11.881], [6.684, 1.388, 12.778], [1.022, 9.497, 15.01], [0.512, 7.589, 15.012], [4.781, 4.399, 13.331], [0.907, 4.393, 16.03], [0.844, 0.694, 15.333], [2.13, 3.19, 19.7], [5.494, 1.445, 16.236], [6.793, 9.088, 15.322], [7.034, 1.101, 17.433], [5.159, 8.573, 15.433], [7.478, 8.558, 17.71], [7.754, 9.771, 11.18], [8.803, 2.215, 15.246], [2.331, 8.3, 17.631], [10.153, 1.73, 13.899], [9.551, 4.108, 15.404]]}, "run_times": ["melt and quench of 2 cells with the learned potential PET-MAD, 64 runs (164 atoms): 2,127 to 5,883 s each on 4 vCPUs (AMD EPYC, Intel Xeon).", "r²SCAN relaxation, 125 runs (164 atoms): 100 to 627 s each on 16 vCPUs (AMD EPYC, Intel Xeon).", "HSE06 single point, 4 runs (164 atoms): 667 to 823 s each on 16 vCPUs (AMD EPYC, Intel Xeon)."]}